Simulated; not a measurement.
{"title": "Ligand's decomposition on a metal, on bare Al(111): first NH₂ is adsorbed alone; and in this step it breaks at its N–H bond", "sort": "ligand's decomposition on a metal", "process": "Steps of this sort occur in chemical vapour and atomic layer deposition. These molecules and this surface are one of many combinations that were calculated for comparison, and need not be a working process.", "equation": "NH₂* → NH* + H*", "notation": "A star marks what is bound to the surface.", "surface": "bare Al(111), carrying the product of NH₃ → NH₂* + H", "molecules": ["NH₃, ammonia"], "series": [{"series": "on several surfaces: first NH₂ is adsorbed alone; and in this step it breaks at its N–H bond", "what_changes": "the surface", "here": "bare Al(111)"}], "method": {"slab": "The slab was cut from the bulk crystal, with 4 atomic layers. The lowest 2 are held at the bulk's places. The cell has r²SCAN+rVV10's own lattice constants. For this record DFT relaxed all but the 32 held atoms of the slab's 67 (Al₆₄NH₂), in a periodic cell of 11.28 by 11.28 Å at 120° (1.10 nm²) that is 22.5 Å high.", "dft": "Plane-wave PAW DFT in our DFT code, with a cutoff of 510 eV (around which the plane waves fade out), a 3×3 mesh of k-points centred on Γ, Gaussian smearing of 0.2 eV and a dipole correction. Structures were converged on r²SCAN+rVV10's own forces, to 0.03 eV/Å unless a doubt says otherwise, by our optimiser, in which a learned potential only chooses the next point. Each energy is then a single point with a search for lower electronic states, magnetic ones included. The values in rev-vdW-DF2 and RPBE are such single points on r²SCAN+rVV10's structures, and not those methods' own minima or saddles. RPBE has no dispersion term, so can put a state that dispersion binds, as it does a large adsorbed molecule, far too high.", "search": "Paths were searched with the potential PET-MAD (PET-MAD-S 1.6, learned from r²SCAN without spin), with D3(BJ) added. From 6 choices of reacting atoms it relaxed 250 poses with the bonds half made, tried to climb from 11 of them to saddles, and drove the bonds from 20 other starts, and found 27 paths, repeats included. The choices were of these sorts: with the ligand's H brought to an Al atom bonded to several Al and one N; with the ligand's H brought to an Al atom bonded to several Al. A second learned potential made 124 further searches for saddles. 4 of the lowest paths were then tried in DFT. The record gives one that runs downhill from the gas if there is one, and otherwise the lowest, preferring those without side reactions. Each saddle has a negative curvature in DFT, and was followed down on both sides. A lower path, or another reaction altogether, may exist.", "zero_point_terms": "They are harmonic, from the vibrations of 5 atoms at and around the reacting bonds, with all the others held. Each is for r²SCAN+rVV10's own states, and needn't suit a method whose value is between others.", "warnings": "The optimiser's points go through the program's interface for dynamics, which can warn of a trajectory's energy whenever the search jumps to an unrelated structure. A real change of electronic state at a given structure shows against its single point, and is then listed as a doubt."}, "known_errors": ["This sort of step hasn't been checked against measurements. Where 17 of our saddles' energies from the gas were set against experiments, mostly for small molecules on silicon and metals, r²SCAN+rVV10 was off by 0.38 eV on average (70% of their mean size), and too low in 16. On the same structures the error was 0.30 eV (55%) in rev-vdW-DF2, 0.28 eV (51%) in RPBE.", "In 97 random steps of this kind, searched with one potential, a second search with twice the tries found a path more than 0.1 eV lower, or one with no barrier, in 16, where barriers averaged 0.9 eV. Three slower ones hadn't ended, and neither search can find a mechanism that wasn't among its routes.", "On our structures, mostly of non-metals, VASP's single points repeated 133 of r²SCAN+rVV10's barriers to 0.008 eV on average (1% of their mean size), and 159 reaction energies to 0.012 eV (1%). A finer k-mesh moved such values by under 0.01 eV on average (under 1%), and by 0.17 eV at most.", "Energies are electronic ones, extrapolated to no smearing, with no zero-point, thermal or entropy terms and no spin–orbit coupling. They hold for this slab and coverage, and the slab's size wasn't varied for this case."], "reacting_bonds": {"site_and_mechanism": "with the ligand's H brought to an Al atom bonded to several Al and one N", "bonds_to_break": ["N65–H66"], "pairs_that_the_search_drew_together": ["H66–Al51"], "bonds_free_to_break_or_stay": ["N65–Al51", "N65–Al52"]}, "outcome": "One saddle was found on the path.", "values": [{"quantity": "barrier", "definition": "The energy of the saddle less that of the surface before the step.", "eV": {"r²SCAN+rVV10": 1.23, "rev-vdW-DF2": 1.19, "RPBE": 1.3}, "agreement": "The slab's 2 methods with dispersion span 0.04 eV, or 3% of r²SCAN+rVV10's value.", "zero_point_term_to_add_eV": {"r²SCAN+rVV10": -0.23}}, {"quantity": "reverse barrier", "definition": "The energy of the saddle less that of the path's end.", "eV": {"r²SCAN+rVV10": 1.55, "rev-vdW-DF2": 1.49, "RPBE": 1.43}, "agreement": "The slab's 2 methods with dispersion span 0.06 eV, or 4% of r²SCAN+rVV10's value.", "zero_point_term_to_add_eV": {"r²SCAN+rVV10": -0.07}}, {"quantity": "reaction energy", "definition": "The energy of the path's end less that of the surface before the step. It's negative where the step releases energy. The product is the minimum in which this path ends, and may not be the lowest.", "eV": {"r²SCAN+rVV10": -0.32, "rev-vdW-DF2": -0.3, "RPBE": -0.13}, "agreement": "The slab's 2 methods with dispersion agree on the sign, and span 0.02 eV, or 6% of r²SCAN+rVV10's value. RPBE, without dispersion, has the same sign as r²SCAN+rVV10.", "zero_point_term_to_add_eV": {"r²SCAN+rVV10": -0.16}}], "rate_constants": {"about": "log₁₀ of rates in s⁻¹ over one saddle at one site, by harmonic transition-state theory. Each takes its method's energies, and r²SCAN+rVV10's quantum vibrations of the atoms that the zero-point terms cover, with those under 50 cm⁻¹ raised to that. The spread is that of the methods with dispersion. It isn't the whole error, since tunnelling, other paths, anharmonic motion and the other atoms' entropy are left out. None is given where a barrier is too low for the theory, or from a molecule that the method binds by under 3kT. They haven't been checked against measurements, and aren't rates of growth or etching.", "tables": [{"of": "From the surface before the step over the saddle.", "rates": [{"celsius": 100, "log10_per_second": {"r²SCAN+rVV10": -1.0, "rev-vdW-DF2": -0.4, "RPBE": -2.0}, "spread_in_decades": 0.6}, {"celsius": 200, "log10_per_second": {"r²SCAN+rVV10": 2.0, "rev-vdW-DF2": 2.4, "RPBE": 1.2}, "spread_in_decades": 0.4}, {"celsius": 300, "log10_per_second": {"r²SCAN+rVV10": 3.9, "rev-vdW-DF2": 4.3, "RPBE": 3.3}, "spread_in_decades": 0.4}, {"celsius": 400, "log10_per_second": {"r²SCAN+rVV10": 5.3, "rev-vdW-DF2": 5.6, "RPBE": 4.8}, "spread_in_decades": 0.3}]}, {"of": "Backwards from the path's end over the saddle.", "rates": [{"celsius": 100, "log10_per_second": {"r²SCAN+rVV10": -7.1, "rev-vdW-DF2": -6.3, "RPBE": -5.6}, "spread_in_decades": 0.8}, {"celsius": 200, "log10_per_second": {"r²SCAN+rVV10": -2.8, "rev-vdW-DF2": -2.2, "RPBE": -1.6}, "spread_in_decades": 0.6}, {"celsius": 300, "log10_per_second": {"r²SCAN+rVV10": 0.0, "rev-vdW-DF2": 0.5, "RPBE": 1.0}, "spread_in_decades": 0.5}, {"celsius": 400, "log10_per_second": {"r²SCAN+rVV10": 2.0, "rev-vdW-DF2": 2.4, "RPBE": 2.8}, "spread_in_decades": 0.4}]}]}, "notes": ["A separate search over sites and conformers found no product of this equation alone that lies more than 0.05 eV below this path's."], "states": {"about": "All of these are r²SCAN+rVV10's, unless a key names another method. An atom's number is its place in the cell, and a bonded neighbour is any atom within about 1.3 times the sum of the covalent radii, which at a saddle can be a mere contact. Energies count from the surface before the step, with any arriving gas far away. An imaginary wavenumber is from DFT's curvature along a direction that the optimiser's model gave, so its size is a lower limit. Stiff vibrations are the harmonic ones above 1300 cm⁻¹, of the atoms around the reacting bonds alone. Bader's charges are left out where their basins were doubtful, and on a slab with covalent bonds between like atoms, where their signs can mislead. Löwdin's are on another scale, and are too positive by the electrons that their orbitals miss, as their mean shows. The dipole is the whole cell's, and is positive where its positive end is on top.", "in_order": [{"state": "the surface before the step", "is": "a minimum", "energy_eV": 0.0, "lengths_Å": {"N65–H66": 1.02, "H66–Al51": 2.59, "N65–Al51": 2.0, "N65–Al52": 2.0}, "stiff_vibrations_per_cm": [1540, 3397, 3484], "bonded_neighbours_Å": {"Al51": "N65 2.00, 9 Al at 2.79 to 3.02", "Al52": "N65 2.00, 9 Al at 2.79 to 3.02", "N65": "H67 1.02, H66 1.02, Al51 2.00, Al52 2.00", "H66": "N65 1.02"}, "loewdin_charges_e": {"Al51": 0.31, "Al52": 0.31, "N65": -0.82, "H66": 0.33, "mean of all atoms": 0.05}, "work_function_eV": 3.73, "dipole_e_Å": 0.26}, {"state": "the path's start", "is": "a minimum", "energy_eV": 0.0, "lengths_Å": {"N65–H66": 1.02, "H66–Al51": 2.59, "N65–Al51": 2.0, "N65–Al52": 2.0}}, {"state": "the saddle", "is": "a saddle", "energy_eV": 1.23, "lengths_Å": {"N65–H66": 1.38, "H66–Al51": 2.11, "N65–Al51": 1.95, "N65–Al52": 1.96}, "imaginary_wavenumber_per_cm": 1462, "stiff_vibrations_per_cm": [3463], "bonded_neighbours_Å": {"Al51": "N65 1.95, 9 Al at 2.70 to 3.11", "Al52": "N65 1.96, 9 Al at 2.70 to 3.11", "N65": "H67 1.02, Al51 1.95, Al52 1.96, Al56 2.24", "H66": "Al63 1.98"}, "loewdin_charges_e": {"Al51": 0.31, "Al52": 0.31, "N65": -0.85, "H66": 0.16, "mean of all atoms": 0.05}, "work_function_eV": 3.83, "dipole_e_Å": 0.2, "other_bonds_since_the_reactants": "Al56–N65 and Al63–H66 formed"}, {"state": "the path's end", "is": "a minimum", "energy_eV": -0.32, "lengths_Å": {"N65–H66": 3.18, "H66–Al51": 3.24, "N65–Al51": 1.93, "N65–Al52": 1.93}, "stiff_vibrations_per_cm": [1684, 3472], "bonded_neighbours_Å": {"Al51": "N65 1.93, 9 Al at 2.76 to 2.97", "Al52": "N65 1.93, 9 Al at 2.76 to 2.97", "N65": "H67 1.02, Al56 1.93, Al51 1.93, Al52 1.93", "H66": "Al63 1.62"}, "loewdin_charges_e": {"Al51": 0.36, "Al52": 0.36, "N65": -0.92, "H66": -0.14, "mean of all atoms": 0.05}, "work_function_eV": 4.04, "dipole_e_Å": 0.06, "other_bonds_since_the_reactants": "Al56–N65 and Al63–H66 formed"}]}, "structures": {"about": "Positions in Å of the reacting groups and the atoms that hold them, with the vacuum along +z. The slab is periodic in its plane, so two bonded atoms may be printed a cell apart. The minima and saddles are r²SCAN+rVV10's.", "the path's start": "Al51 2.80 1.62 13.06; Al52 1.39 4.06 13.06; Al56 4.39 4.17 12.76; Al63 -0.13 1.55 12.79; N65 2.17 2.88 14.47; H66 1.48 2.48 15.10; H67 2.90 3.30 15.05", "the saddle": "Al51 2.90 1.51 12.89; Al52 1.34 4.20 12.89; Al56 4.27 4.09 12.90; Al63 -0.06 1.59 12.93; N65 2.56 3.11 13.96; H66 1.37 2.42 14.01; H67 2.77 3.23 14.95", "the path's end": "Al51 2.84 1.56 12.92; Al52 1.36 4.13 12.92; Al56 4.28 4.10 12.93; Al63 -0.06 1.59 13.14; N65 2.81 3.25 13.83; H66 0.17 1.73 14.74; H67 2.79 3.24 14.85"}, "run_times": ["search for the lowest product with the learned potential PET-MAD and D3(BJ), 2 runs (67 to 68 atoms): 137 to 156 s each on 16 vCPUs (AMD EPYC).", "first guesses at the step's saddles with the learned potential PET-MAD and D3(BJ), 2 runs (67 to 68 atoms): 90 to 182 s each on 16 vCPUs (AMD EPYC, Intel Xeon).", "relaxations with a learned potential, and not DFT, 2 runs (67 atoms): 5 to 23 s each on one shared H100.", "checks of the proposed structures with the learned potential PET-MAD and D3(BJ), 3 runs (67 to 68 atoms): 19 to 66 s each on 8 vCPUs (AMD EPYC, Intel Xeon).", "r²SCAN+rVV10 relaxation in our DFT code, with the learned potential PET-MAD choosing the steps, 8 runs (64 to 67 atoms): 23 to 103 s each on 16 vCPUs (AMD EPYC, Intel Xeon).", "r²SCAN+rVV10 single point in our DFT code, with a search for lower electronic states, 11 runs (64 to 67 atoms): 79 to 189 s each on 16 vCPUs (AMD EPYC, AMD EPYC 9755, Intel Xeon, Intel Xeon 6975P-C).", "r²SCAN+rVV10 relaxation of a molecule in our DFT code, with the learned potential PET-MAD choosing the steps (4 atoms): 14 s on 8 vCPUs (AMD EPYC).", "r²SCAN+rVV10 single point of a molecule in our DFT code, with a search for lower electronic states (4 atoms): 14 s on 8 vCPUs (AMD EPYC).", "search for the step's paths with the learned potential PET-MAD and D3(BJ) (67 atoms): 1,240 s on 16 vCPUs (AMD EPYC).", "searches for saddles and their ends with a learned potential, and not DFT, 3 runs (67 atoms): 3 to 80 s each on one shared H100.", "turning groups about their bonds, with no energies: 2 s on 4 vCPUs (Intel Xeon).", "r²SCAN+rVV10 search for saddles and their ends in our DFT code, with the learned potential PET-MAD choosing the steps (67 atoms): 546 s on 16 vCPUs (AMD EPYC).", "rev-vdW-DF2 single point in our DFT code, with a search for lower electronic states (67 atoms): 258 s on 16 vCPUs (Intel Xeon).", "RPBE single point in our DFT code, with a search for lower electronic states (67 atoms): 162 s on 16 vCPUs (Intel Xeon).", "rev-vdW-DF2 single points on 2 structures in our DFT code, with a search for lower electronic states (67 atoms): 136 s on 16 vCPUs (AMD EPYC).", "RPBE single points on 2 structures in our DFT code, with a search for lower electronic states (67 atoms): 161 s on 16 vCPUs (Intel Xeon).", "r²SCAN+rVV10 force constants by finite differences in our DFT code, 3 runs (67 atoms): 231 to 389 s each on 16 vCPUs (AMD EPYC)."]}